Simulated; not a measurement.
{"formula": "RbCuSb2Se4·H2O", "space_group": "Pnma", "property": "effective masses", "method": {"name": "r²SCAN without spin–orbit coupling or phonons, as the bare bands' conductivity masses, averaged over each edge's carriers at 300 K", "program": "The DFT code and BoltzTraP2 26.3.1"}, "notes": ["A carrier's mass is the harmonic mean over directions.", "The distance to the next band is the least at one k-point, among the states within 0.1 eV of the edge.", "Spin–orbit coupling on its heavy atoms can change the masses markedly.", "The remaining notes are on the crystal's structure and ground state.", "r²SCAN puts Cu's and Ag's filled d levels too high, so such a compound's gap is typically 0.6 to 1.1 eV too narrow, and can close."], "caution": "Some of these results are doubtful; see the notes after them.", "values": {"electron_mass_mₑ": 0.23, "electron_masses_by_direction_mₑ": {"along b": 0.13, "along c": 0.3, "along a": 0.52}, "electron_density_of_states_mass_mₑ": 0.26, "effective_density_of_conduction_states_at_300_K_per_cm3": 3.3e+18, "conduction_bottom_at": "Γ", "distance_to_the_next_conduction_band_eV": 0.27, "hole_mass_mₑ": 1.1, "hole_masses_by_direction_mₑ": {"along b": 0.45, "along a": 3.2, "along c": 5.3}, "hole_density_of_states_mass_mₑ": 1.5, "effective_density_of_valence_states_at_300_K_per_cm3": 4.5e+19, "valence_top_at": "Γ", "distance_to_the_next_valence_band_eV": 0.0}, "structure": {"cell": {"a": 11.113, "b": 4.08, "c": 21.543}, "sites": [["Rb", "4c", 0.1405, 0.25, 0.0805], ["Cu", "4c", 0.0964, 0.25, 0.2761], ["Sb", "4c", 0.1245, 0.25, 0.7625], ["Sb", "4c", 0.4628, 0.25, 0.9196], ["O", "4c", 0.0785, 0.25, 0.947], ["H", "8d", 0.1164, 0.0669, 0.9255], ["Se", "4c", 0.1426, 0.25, 0.5039], ["Se", "4c", 0.2922, 0.25, 0.3364], ["Se", "4c", 0.4011, 0.25, 0.7097], ["Se", "4c", 0.4281, 0.25, 0.1506]], "relaxed_in": "r²SCAN", "starting_structure": "a calculated one from the Materials Project"}, "ground_state": {"method": "r²SCAN", "program": "dft", "energy_above_hull_meV_per_atom": 12, "magnetic_order": "none"}, "notes_on_the_results": {"notes": ["The gap of these bands, 0.42 eV, is well under HSE06's with spin–orbit coupling, 0.94, so a light band's mass is probably too light."], "on_the_method": {"known_error": "These bands' gap is far from HSE06's, which our tests don't cover, and a light band's mass can then be off by a factor of two or more."}}, "run_times": {"this_property": ["r²SCAN single point with band energies, 6 runs (44 atoms, 24 k-points): from 28 s (bands at 22 k-points) to 4.5 min (bands at 320 k-points) on 16 vCPUs (AMD EPYC), summing to 12 min.", "BoltzTraP2, band interpolation and Boltzmann transport (44 atoms, 11 bands, 226 irreducible k-points): 9 s on 4 vCPUs (AMD EPYC).", "Together these used 3.2 vCPU-hours."]}}